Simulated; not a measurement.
{"formula": "Na", "space_group": "Im-3m", "property": "relaxed structure and ground state", "method": {"name": "optB88-vdW", "program": "VASP 6.6.1", "in_general": "The crystal is relaxed with density functional theory in VASP, a plane-wave PAW code, using optB88-vdW, a nonlocal van der Waals functional, with spin. DFT starts from a learned potential's guess (PET-MAD or PET-OMat) where that lies near the starting structure, and from the starting structure too where the guess goes far. A few collinear magnetic orders are tried wherever a moment survives, and the relaxation keeps the starting symmetry unless such an order lowers it. All this is at 0 K, for perfectly ordered crystals, without zero-point energy, spin–orbit coupling or a Hubbard U. VASP gives the energies, forces and stresses, and our own optimiser moves the atoms and the cell, with the stress corrected for the finite cutoff."}, "values": {"volume_Å3_per_atom": 35.96, "density_g_per_cm3": 1.06, "formation_energy_eV_per_atom": 0.0, "band_gap_eV": 0.0, "magnetic_order": "none"}, "structure": {"cell": {"a": 4.159}, "sites": [["Na", "2a", 0, 0, 0]], "relaxed_in": "optB88-vdW", "starting_structure": "a measured one from the Crystallography Open Database", "before_relaxation": {"space_group": "Im-3m", "cell": {"a": 4.235}, "sites": [["Na", "2a", 0, 0, 0]]}}, "measured": ["Measured at 78 K: a = 4.235 Å (Barrett, Acta Crystallographica, 1956; COD 9011002). The relaxed volume is 5.3% smaller."], "notes_on_the_results": {"notes": ["Relaxed Na: space group Im-3m, 1 atom in the primitive cell, 35.96 Å³ per atom, 1.06 g/cm³", "Neighbours: Na has 14 Na (8 at 3.60 and 6 at 4.16 Å).", "Formation energy: 0.000 eV per atom, from bcc Na (space group Im-3m).", "Magnetism: no moments survive from a start with parallel spins. The first, coarse run had moments, which died in the relaxation.", "Band gap (optB88-vdW): none, so it is a metal. The density of states at the Fermi level, averaged over about 0.1 eV, is 0.46 per eV per atom."]}, "run_times": {"this_calculation": ["VASP, optB88-vdW single point (1 atom, 5×5×5 k-mesh, spin-polarised, light settings): 7 s on 16 vCPUs (AMD EPYC).", "The learned potential PET-OMat, finite-difference Hessian to precondition DFT's relaxation, 3 runs (1 atom): 8 to 9 s each on 4 vCPUs (Intel Xeon), summing to 26 s.", "VASP, optB88-vdW relaxation, 3 runs (1 atom): from 17 s (15×15×15 k-mesh, 3 steps) to 63 s (11×11×11 k-mesh, spin-polarised, 7 steps) on 16 vCPUs (AMD EPYC), summing to 2.3 min.", "VASP, optB88-vdW single point with band energies (1 atom, 11×11×11 k-mesh, bands at 132 k-points): 12 s on 16 vCPUs (AMD EPYC).", "Together these used 43 vCPU-minutes."]}}